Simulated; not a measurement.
{"formula": "KYbO2", "space_group": "P6_3/mmc", "property": "refractive index and optical absorption", "method": {"name": "r²SCAN by independent particles, moved to HSE06's gap, without excitons, local fields, phonons or spin–orbit coupling", "program": "dft", "known_error": "We have no test on compounds of ytterbium, and in our tests on 54 other crystals with direct gaps over 1.2 eV, it missed the refractive index measured below the gap by 3% on average."}, "notes": ["Spin–orbit coupling, which is left out, splits a partly filled f shell, and may change the gap and this spectrum markedly.", "The onsets share the error of HSE06's gap. We have no test on such magnets, and in our tests on 44 magnetic insulators of 3d metals HSE06 missed the measured gap by 0.7 eV on average.", "The remaining notes are on the crystal's structure and ground state.", "r²SCAN binds trivalent Yb too weakly, by about 0.6 eV for each Yb atom beyond its usual error, and divalent YbCl₂ by 0.4, in our tests against measurement. It also puts Yb's filled 4f levels too high, which narrows the gap of a compound of divalent Yb or closes it.", "Beside the open 4f shell of trivalent Ce, Eu or Yb, the gap in r²SCAN usually opens at the 4f levels, and was 4 to 8 times too narrow in our tests on five oxides.", "With spin–orbit coupling a gap in r²SCAN is usually too narrow, so it needn't be nearer the real one than the gap without.", "r²SCAN can choose the wrong magnetic order, or give one to a crystal that really has none."], "caution": "Some of these results are doubtful; see the notes after them.", "structure": {"cell": {"a": 3.394, "c": 12.323}, "sites": [["K", "2c", "1/3", "2/3", 0.25], ["Yb", "2a", 0, 0, 0], ["O", "4f", "1/3", "2/3", 0.5918]], "relaxed_in": "r²SCAN", "starting_structure": "a guess, made by putting other elements into another crystal's structure, and relaxing or resizing it with learned potentials"}, "values": {"refractive_index_at_long_wavelengths": 1.73, "electronic_permittivity": 2.99, "refractive_index_at_589_nm": 1.75, "refractive_index_at_589_nm_by_polarisation": {"across c": 1.77, "along c": 1.69}, "birefringence_at_long_wavelengths": 0.073, "birefringence_at_589_nm": 0.079, "abbe_number": 63, "onset_of_direct_absorption_at_1_per_μm_eV": 5.14, "onset_above_band_gap_eV": 0.41, "onset_of_direct_absorption_at_10_per_μm_eV": 5.19, "direct_absorption_at_589_nm_per_μm": 0, "efficiency_of_an_ideal_solar_cell_0.5_μm_thick_by_direct_absorption_percent": 0.0}, "ground_state": {"method": "r²SCAN", "program": "dft", "energy_above_hull_meV_per_atom": 0, "magnetic_order": "ferromagnetic", "kind_of_order_is_decided_in_this_method": false}, "notes_on_the_results": {"notes": ["The shift to HSE06's gap, of 4.09 eV, is probably set by d or f levels. It would then be false for the other transitions, and this spectrum far from the real one.", "Every transition is moved up by 4.09 eV, which makes the least direct gap 4.96 eV, as in HSE06. The band gap in HSE06 is 4.73 eV, and without phonons nothing is absorbed between the two.", "The transition across r²SCAN's least direct gap, at Γ, is forbidden or nearly so: its Kane energy 2|p|²/m is under 0.01 eV. The first transition at that point whose mean Kane energy is 1 eV or more lies 2.74 eV higher.", "The polarisations' onsets lie close together: their spread, from where one reaches 1 per μm to where all do, is 0.01 eV.", "Up to 12 eV, the mean ε₂, smoothed by 0.1 eV, has 7 peaks, of which the lowest in energy and the most prominent are 0.94 at 5.3 eV, 1.0 at 7.0 eV, 0.94 at 8.3 eV and 2.7 at 11.1 eV.", "The shift exceeds the gap that it corrects, so the strength of the absorption near the edge is uncertain. Where that absorption is strong, the index is uncertain too, even at long wavelengths. In a magnet one shift for all transitions is crude, and those within an ion's own shell, which colour many such crystals, are missing. r²SCAN misplaces the f levels of Yb, so the transitions from or to them are unreliable.", "The remaining notes are on the crystal's structure and ground state.", "The magnetic order is undecided, since the lowest states are too close to rank with confidence."]}, "run_times": {"this_property": ["HSE06 single point with band energies (8 atoms, 72 k-points, bands at 1 k-point, spin-polarised): 97 s on 16 vCPUs (Intel Xeon).", "r²SCAN single point with independent-particle optics, 2 runs (8 atoms, 363 k-points, spin-polarised): 25 s (1 k-point for the optics, 22 empty bands) and 2.9 min (37 empty bands, k·p interpolation between the k-points) on 4 vCPUs (AMD EPYC).", "Together these used 39 vCPU-minutes."]}}